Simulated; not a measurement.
{"formula": "Ba4Ru3O10", "space_group": "Cmce", "property": "relaxed structure and ground state", "method": {"name": "r²SCANh", "program": "dft", "in_general": "The crystal is relaxed with density functional theory in a plane-wave PAW code, using r²SCANh, a hybrid of r²SCAN with a tenth of exact exchange, with spin. DFT starts from a learned potential's guess (PET-MAD or PET-OMat) where that lies near the starting structure, and from the starting structure too where the guess goes far. A few collinear magnetic orders are tried wherever a moment survives, and the relaxation keeps the starting symmetry unless such an order lowers it. All this is at 0 K, for perfectly ordered crystals, without zero-point energy, spin–orbit coupling, a Hubbard U or long-range dispersion forces. Here r²SCAN relaxes each crystal first and searches its magnetic orders. r²SCANh then relaxes it again on a coarser k-mesh, and its energy is corrected to the usual mesh by the change that r²SCAN shows between the two. That leaves an error of about 2 meV per atom in an insulator, and up to 20 in a metal. Where both functionals give a crystal no moments and a gap of over 0.15 eV, and r²SCAN shows that the coarser mesh displaces its structure, that is corrected in the same way."}, "values": {"volume_Å3_per_atom": 14.68, "density_g_per_cm3": 6.74, "formation_energy_eV_per_atom": -2.171, "band_gap_eV": 1.29, "least_direct_gap_eV": 1.31, "magnetic_order": "antiferromagnetic", "net_spin_moment_μB_per_formula_unit": 0.0, "largest_atomic_spin_moment_μB": 1.22}, "structure": {"cell": {"a": 5.772, "b": 13.247, "c": 13.054}, "sites": [["Ba", "8f", 0, 0.0355, 0.3624], ["Ba", "8f", 0, 0.2383, 0.1107], ["Ru", "4a", 0, 0, 0], ["Ru", "8f", 0, 0.1233, 0.8515], ["O", "8e", 0.25, 0.3786, 0.25], ["O", "8f", 0, 0.0337, 0.1538], ["O", "8f", 0, 0.2335, 0.354], ["O", "16g", 0.2305, 0.1119, 0.963]], "relaxed_in": "r²SCANh", "starting_structure": "a calculated one from the Materials Project", "before_relaxation": {"space_group": "Cmce", "cell": {"a": 5.823, "b": 13.325, "c": 13.107}, "sites": [["Ba", "8f", 0, 0.0352, 0.3616], ["Ba", "8f", 0, 0.2403, 0.1118], ["Ru", "4a", 0, 0, 0], ["Ru", "8f", 0, 0.1233, 0.8515], ["O", "8e", 0.25, 0.3796, 0.25], ["O", "8f", 0, 0.034, 0.1518], ["O", "8f", 0, 0.2334, 0.353], ["O", "16g", 0.2308, 0.1099, 0.9651]]}}, "notes_on_the_results": {"notes": ["Relaxed Ba₄Ru₃O₁₀: space group Cmce, 34 atoms in the primitive cell, 14.68 Å³ per atom, 6.74 g/cm³", "Neighbours: Ba1 has 10 O at 2.63 to 2.94 Å. Ba2 has 10 O at 2.70 to 3.18 Å [1 more O at 3.37 Å]. Ru1 has 6 O (4 at 2.05 and 2 at 2.06 Å) and 2 Ru at 2.54 Å [RuO₆ octahedron, angles 81 to 99°]. Ru2 has 6 O at 1.90 to 2.08 Å and 1 Ru at 2.54 Å [RuO₆ octahedron, angles 85 to 95°]. O1 has 2 Ru at 1.96 Å (178° apart) and 4 Ba (2 at 2.92 and 2 at 2.97 Å). O2 and O4 have 2 Ru at 1.98 to 2.08 Å (76 to 78° apart) and 4 Ba at 2.70 to 2.94 Å. O3 has 1 Ru at 1.90 Å and 4 Ba (1 at 2.63, 2 at 2.92 and 1 at 3.18 Å). The shortest Ba–Ru distance is 3.43 Å and Ba–Ba 3.71 Å.", "Formation energy: −2.171 eV per atom, from bcc Ba (space group Im-3m), hcp Ru (space group P6_3/mmc) and O₂ molecules.", "Magnetism: antiferromagnetic, with no net moment. Spins are opposed in all of the Ru2–Ru2 pairs at 3.92 Å and in all at 5.07 Å. The spins form alternating (001) layers, 2.6 to 3.9 Å apart. The pairs that O bridges at over 140° are Ru–O–Ru at 3.92 Å (178°), all opposed. The moments within atomic spheres, whose radii are about 0.4 of each atom's shortest bond and so grow with it, are Ru2 ±1.22, O2 ±0.05, O3 ±0.16, O4 ±0.07 μB. r²SCAN searched the magnetic orders from 13 collinear starts, and its best with opposed spins was then relaxed in r²SCANh, as were parallel spins. In r²SCANh it lies 45 meV per magnetic atom below them. On r²SCANh's own k-mesh, which can miss the band edges, the parallel state's gap is 0.35 eV, against this one's 1.29. In r²SCAN itself, the best order with opposed spins lies 25 meV per magnetic atom below parallel spins. The parallel state has little or no gap there.", "r²SCAN had relaxed the crystal to 14.78 Å³ per atom.", "Band gap (r²SCANh): 1.29 eV, indirect, from the zone-boundary point k = (0, 1, 0) to Γ. The least direct gap is 1.31 eV, at Γ. On this structure r²SCAN's gap is 0.47 eV, from the zone-boundary point k = (0, 1, 0) to a point near k = (0.38, 0, 0), and its least direct gap is 0.50 eV. Here k is in the reciprocal axes of the conventional cell."]}, "run_times": {"this_calculation": ["The learned potential PET-MAD, first guess at the structure, which DFT may not use (34 atoms): 12 s on 4 vCPUs (AMD EPYC).", "r²SCAN single point, 15 runs (spin-polarised): from 14 s (34 atoms, 48 k-points, light settings) to 3.3 min (68 atoms, 54 k-points, light settings) on 16 vCPUs, summing to 11 min.", "r²SCAN single point, 7 runs: from 16 s (34 atoms, 48 k-points, light settings) to 3.0 min (34 atoms, 48 k-points, spin-polarised, light settings) on 4 vCPUs, summing to 9.5 min.", "r²SCAN relaxation, 2 runs (34 atoms, 80 k-points): 46 s (9 steps) and 76 s (spin-polarised, 10 steps) on 16 vCPUs (AMD EPYC).", "r²SCAN relaxation (34 atoms, 48 k-points, spin-polarised, 6 steps): 2.6 min on 4 vCPUs (Intel Xeon 6975P-C).", "r²SCANh single point, 2 runs (34 atoms, 12 k-points, spin-polarised): 75 s to 3.0 min each on 16 vCPUs (AMD EPYC).", "r²SCANh single point (34 atoms, 24 k-points, spin-polarised): 64 s on 32 vCPUs (AMD EPYC).", "PBEsol+U single point, 7 runs (34 atoms, 12 k-points, spin-polarised): 19 to 61 s each on 4 vCPUs, summing to 5.1 min.", "PBEsol+U search for the lowest filling of the orbitals, 2 runs (34 atoms, 12 k-points, spin-polarised, light settings): 9.6 to 20 min each on 4 vCPUs (Intel Xeon).", "PBEsol+U single point (34 atoms, 12 k-points, spin-polarised): 1.9 min on 4 vCPUs (Intel Xeon).", "r²SCANh single point, 2 runs (34 atoms, 12 k-points, spin-polarised): 6.6 to 21 min each on 16 vCPUs (AMD EPYC).", "r²SCANh relaxation, 2 runs (34 atoms, 12 k-points, spin-polarised): 5.0 min (7 steps) and 14 min (9 steps) on 16 vCPUs (Intel Xeon).", "r²SCAN single point with band energies, 2 runs (34 atoms, 80 k-points, spin-polarised): 92 s (bands at 33 k-points) and 2.2 min (bands at 72 k-points) on 16 vCPUs (Intel Xeon).", "r²SCANh single point with band energies (34 atoms, 24 k-points, bands at 6 k-points, spin-polarised): 1.9 min on 32 vCPUs (AMD EPYC).", "Together these used 23 vCPU-hours."]}}